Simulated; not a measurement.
{"formula": "CoPt5As", "space_group": "P4/mmm", "property": "relaxed structure and formation energy", "method": {"name": "r²SCAN", "program": "our DFT code", "known_error": "On magnetic metals in our tests, it missed measured formation enthalpies by 0.08 eV per atom and volumes by 2% on average. Its competing phases and elements may have used any of our builds. Put on one zero, their energies agreed within 0.13 meV per atom in nine of ten, but about one magnetic run in fifty ended in another state."}, "notes": ["A learned potential took the relaxation's first steps, and DFT finished it. No distortion of lower symmetry was looked for, except any that an order of spins or orbitals brings, so the crystal may be unstable against one.", "The values with spin–orbit coupling rest on a further run, with no atom moved and the spins started along c. All the others leave it out. In our tests on six compounds, our DFT code and VASP differed by 0.01 eV per atom on average in the coupling's effect on the formation energy.", "The hull is built from a list of measured and predicted phases of these elements, in the same method. Most of those were relaxed by a learned potential and then loosely by DFT, which in a few left the potential's cell as it was.", "In our tests the cohesive energies of 22 transition metals missed by 0.4 eV per atom on average, and a compound carries its elements' errors in proportion.", "The states at the Fermi level are averaged over about 0.1 eV.", "A label such as Pt1 counts that element's sites, in the structure's order.", "Our list of phases has no other structure of this formula, so none was compared.", "r²SCAN puts the magnetic metals Cr, Fe and Co too low in energy beside many of their compounds, so one that has been made can seem unstable, most of all where that element is among its competing phases. In our tests, the formation energies of CoSb, Co₂P, Zr₂Co, HfCo₂, FeGe, FeSi and Cr₃Si lay about 0.1 to 0.2 eV per atom above measured ones, but those of Pt's alloys with Cr or Fe (CrPt₃, FePt, FePt₃ and Fe₃Pt) lay about as far below.", "r²SCAN can give a metal moments that are too large, or that the real one lacks, and can choose the wrong order."], "values": {"formation_energy_eV_per_atom": -0.195, "energy_above_hull_meV_per_atom": 15, "cohesive_energy_eV_per_atom": 5.34, "band_gap_eV": 0.0, "states_at_fermi_level_per_eV_per_atom": 0.42, "unenhanced_sommerfeld_coefficient_mJ_per_K2_per_mol_of_atoms": 1.0, "density_g_per_cm3": 16.91, "volume_Å3_per_atom": 15.57, "magnetic_order": "antiferromagnetic", "kind_of_order_is_decided_in_this_method": true, "net_moment_μB_per_formula_unit": 0.0, "formation_energy_with_spin_orbit_eV_per_atom": -0.162, "band_gap_with_spin_orbit_eV": 0.0, "states_at_fermi_level_with_spin_orbit_per_eV_per_atom": 0.44, "dimensions_of_bonding": 3, "is_polar": false, "nearest_neighbours_Å": {"Pt–As": 2.53, "Co–Pt": 2.76, "Pt–Pt": 2.76}, "neighbours": {"Co": "12 Pt (8 at 2.76 and 4 at 2.77 Å) [cuboctahedron]", "Pt1": "8 Pt at 2.76 Å and 4 Co at 2.77 Å [cuboctahedron]", "Pt2": "2 As at 2.53 Å, 2 Co at 2.76 Å and 7 Pt (2 at 2.76, 4 at 2.77 and 1 at 3.22 Å)", "As": "8 Pt at 2.53 Å [AsPt₈ cube]"}, "shortest_distances_of_other_pairs_Å": {"Co–Co": 3.91}, "lowest_mixture_of_other_formulas": [{"formula": "Co2Pt7", "space_group": "Fmmm", "share_of_atoms": 0.5, "formation_energy_eV_per_atom": -0.123, "structure_is_by_analogy": true}, {"formula": "CoPt8", "space_group": "I4/mmm", "share_of_atoms": 0.286, "formation_energy_eV_per_atom": -0.078, "structure_is_from": "OQMD"}, {"formula": "PtAs2", "space_group": "Pa-3", "share_of_atoms": 0.214, "formation_energy_eV_per_atom": -0.592, "structure_is_from": "the Materials Project"}], "energy_above_that_mixture_meV_per_atom": 15}, "structure": {"cell": {"a": 3.91, "c": 7.125}, "sites": [["Co", "1a", 0, 0, 0], ["Pt", "1c", 0.5, 0.5, 0], ["Pt", "4i", 0, 0.5, 0.2743], ["As", "1d", 0.5, 0.5, 0.5]], "relaxed_in": "r²SCAN", "before_relaxation": {"source": "a calculated one from the Alexandria database", "space_group": "P4/mmm", "cell": {"a": 3.935, "c": 7.185}, "sites": [["Co", "1a", 0, 0, 0], ["Pt", "1c", 0.5, 0.5, 0], ["Pt", "4i", 0, 0.5, 0.2713], ["As", "1d", 0.5, 0.5, 0.5]]}}, "notes_on_the_results": {"notes": ["The formation energy is relative to ferromagnetic fcc Co (lower in r²SCAN than its usual form), fcc Pt and black As (not its usual form)."]}, "run_times": {"relaxation_and_ground_state": ["The learned potential PET-OMat, first guess at the structure, which DFT may not use (7 atoms): 8 s on 4 vCPUs (Intel Xeon).", "Our DFT code, r²SCAN single point, 11 runs: from 10 s (7 atoms, 392 k-points, light settings) to 36 s (7 atoms, 810 k-points, spin-polarised) on 4 vCPUs (AMD EPYC), summing to 3.6 min.", "Our DFT code, r²SCAN single point, 7 runs (spin-polarised): from 13 s (14 atoms, 250 k-points, light settings) to 75 s (28 atoms, 200 k-points) on 16 vCPUs (AMD EPYC), summing to 3.8 min.", "Our DFT code, r²SCAN relaxation, 3 runs (spin-polarised): from 14 s (7 atoms, 384 k-points, 5 steps) to 67 s (28 atoms, 84 k-points, 4 steps) on 16 vCPUs (AMD EPYC), summing to 1.7 min.", "Our DFT code, r²SCAN single point with band energies (28 atoms, 200 k-points, bands at 119 k-points, spin-polarised): 2.1 min on 16 vCPUs (AMD EPYC).", "Our DFT code, r²SCAN single point with density of states (28 atoms, 50 k-points, 400-point k-mesh for the density of states, spin-polarised): 72 s on 16 vCPUs (AMD EPYC).", "Our DFT code, r²SCAN+SOC single point with density of states (28 atoms, 50 k-points, 400-point k-mesh for the density of states): 4.4 min on 16 vCPUs (AMD EPYC).", "Together these used 3.8 vCPU-hours."]}}